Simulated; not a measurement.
{"formula": "K2NpBr2Cl4", "space_group": "I4/mmm", "property": "relaxed structure and formation energy", "method": {"name": "r²SCAN+U (U = 1 eV on Np)", "program": "dft", "known_error": "On 18 oxides and halides of Np and Pu in our tests, each left out of the fit of its elements' energies, it missed measured formation enthalpies by 0.04 eV per atom on average, but, partly against estimated enthalpies, it put some halides 0.05 to 0.27 too low."}, "notes": ["A learned potential took the relaxation's first steps, and DFT finished it. No distortion of lower symmetry was looked for, except any that an order of spins or orbitals brings, so the crystal may be unstable against one.", "The values with spin–orbit coupling rest on a further run, with no atom moved and the spins started along c. All the others leave it out.", "The hull is built from a list of measured and predicted phases of these elements, in the same method. Most of those were relaxed by a learned potential and then loosely by DFT, which in a few left the potential's cell as it was.", "The energies of the metals with a U, and of O₂, F₂ and Cl₂, each have a shift that is fitted to measured formation enthalpies.", "In our tests on halides, partly against estimated enthalpies, the method favoured trivalent Np too much, by up to 0.25 eV per atom, which bears on the energy above the hull.", "The formation energy is relative to bcc K, Np's fitted energy, solid Br₂ and Cl₂'s fitted energy.", "Our list of phases has no other structure of this formula, so none was compared.", "The moments on neptunium are the spins alone, without the orbital moment, which opposes the spin and is usually as large or larger. The real moments on neptunium, and their order, may be quite different, or they may vanish.", "Neptunium has no stable isotope, so this crystal is radioactive.", "Its gap is called direct or indirect in the zone of the magnetic cell, which is twice as large as the crystal's primitive cell and folds its bands.", "The formation energy isn't corrected for spin–orbit coupling.", "In our tests on NpO₂ and PuO₂, the gap in r²SCAN+U was 0.9 to 1.4 eV too narrow (against the measured gaps in McCleskey et al., J. Appl. Phys. 113, 013515, 2013).", "With spin–orbit coupling a gap in r²SCAN+U is usually too narrow, so it needn't be nearer the real one than the gap without.", "r²SCAN+U can choose the wrong magnetic order, or give one to a crystal that really has none."], "caution": "Some of these results are doubtful; see the notes after them.", "values": {"formation_energy_eV_per_atom": -2.059, "energy_above_hull_meV_per_atom": 36, "band_gap_eV": 2.46, "gap_is_direct": true, "least_direct_gap_eV": 2.46, "density_g_per_cm3": 3.51, "volume_Å3_per_atom": 32.47, "magnetic_order": "antiferromagnetic", "kind_of_order_is_decided_in_this_method": false, "net_moment_μB_per_formula_unit": 0.0, "band_gap_with_spin_orbit_eV": 2.25, "dimensions_of_bonding": 3, "is_polar": false, "nearest_neighbours_Å": {"Np–Cl": 2.59, "Np–Br": 2.78, "K–Br": 3.66}, "neighbours": {"K": "4 Br at 3.66 Å and 8 Cl at 3.76 Å [KBr₄Cl₈ cuboctahedron]", "Np": "4 Cl at 2.59 Å and 2 Br at 2.78 Å [NpCl₄Br₂ octahedron]", "Br": "1 Np at 2.78 Å and 4 K at 3.66 Å", "Cl": "1 Np at 2.59 Å and 4 K at 3.76 Å"}, "lowest_mixture_of_other_formulas": [{"formula": "K2NpCl6", "space_group": "P2_1/c", "share_of_atoms": 0.667, "formation_energy_eV_per_atom": -2.22, "structure_is_from": "Alexandria"}, {"formula": "K2NpBr6", "space_group": "P2_1/c", "share_of_atoms": 0.333, "formation_energy_eV_per_atom": -1.846, "structure_is_from": "Alexandria"}], "energy_above_that_mixture_meV_per_atom": 36}, "structure": {"cell": {"a": 7.325, "c": 10.893}, "sites": [["K", "4d", 0, 0.5, 0.25], ["Np", "2a", 0, 0, 0], ["Br", "4e", 0, 0, 0.2551], ["Cl", "8h", 0.2501, 0.2501, 0]], "relaxed_in": "r²SCAN+U (U = 1 eV on Np)", "before_relaxation": {"source": "a calculated one from the Alexandria database", "space_group": "I4/mmm", "cell": {"a": 7.442, "c": 11.038}, "sites": [["K", "4d", 0, 0.5, 0.25], ["Np", "2a", 0, 0, 0], ["Br", "4e", 0, 0, 0.2527], ["Cl", "8h", 0.2463, 0.2463, 0]]}}, "notes_on_the_results": {"notes": ["The magnetic order is undecided, since the lowest states are too close to rank with confidence. The spins lie 7.3 Å or more apart and hardly couple, so they would be paramagnetic at all but the lowest temperatures.", "The gap depends on the order: in r²SCAN+U and on the same k-points, another state, with a net moment of 3.0 μB per formula unit, has a gap that is 0.18 eV narrower.", "Occupations of the f shells' natural orbitals, out of 1 for each spin, with U = 1 eV on Np: Np, majority 1.00 × 3, 0.16 × 2, 0.15, 0.00 and minority 0.10 × 2, 0.09, 0.03 × 3, 0.00. These 5f orbitals are found without spin–orbit coupling, which would mix them, so the real states are combinations of them.", "The electrons with a U may settle in several states, and this is the lowest that a search found in this cell."]}, "run_times": {"relaxation_and_ground_state": ["The learned potential PET-OMat, first guess at the structure, which DFT may not use (9 atoms): 7 s on 4 vCPUs (AMD EPYC).", "r²SCAN+U single point, 13 runs: from 8 s (9 atoms, 3×3×3 k-mesh, light settings) to 61 s (9 atoms, 128 k-points, spin-polarised) on 4 vCPUs, summing to 6.8 min.", "r²SCAN+U single point (18 atoms, 64 k-points, spin-polarised): 32 s on 16 vCPUs (Intel Xeon).", "r²SCAN+U search for the lowest filling of the orbitals, 2 runs (spin-polarised, light settings): 25 s (18 atoms, 4 k-points) and 73 s (9 atoms, 2×2×2 k-mesh) on 4 vCPUs (Intel Xeon).", "r²SCAN+U relaxation (9 atoms, 3×3×3 k-mesh, spin-polarised, 6 steps): 77 s on 4 vCPUs (Intel Xeon).", "r²SCAN+U single point with band energies, 4 runs (18 atoms, spin-polarised): from 25 s (18 k-points, bands at 10 k-points) to 44 s (64 k-points, bands at 29 k-points) on 16 vCPUs (Intel Xeon), summing to 2.3 min.", "r²SCAN+U+SOC single point with band energies, 2 runs (18 atoms, 18 k-points): 2.0 min (bands at 10 k-points) and 8.1 min (with a search for the band edges over many further k-points) on 16 vCPUs (Intel Xeon).", "Together these used 4.1 vCPU-hours."]}}